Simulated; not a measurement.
{"formula": "NH6AsO4", "space_group": "I-42d", "property": "the elastic constants, and the bulk, shear and Young's moduli, in HSE06+D3", "method": {"name": "small strains in HSE06, starting from the crystal as relaxed in HSE06+D3", "program": "dft", "run_in": "HSE06+D3", "in_general": "The crystal is relaxed in HSE06, with D3 dispersion if its ground state is in HSE06+D3 or has layers, chains or molecules, and strained slightly along each independent direction, in its magnetic order. Each cell's atoms are relaxed on a coarse k-mesh, and r²SCAN's change of stress on a fine one corrects for that, except in magnetic, correlated or nearly gapless insulators. The moduli are Hill's means at 0 K. The DFT code relaxes the crystal and each strained cell's atoms, and gives the stresses. Our own scripts combine them and fit the constants.", "caveats": ["In the real crystal, the H of each of the shortest hydrogen bonds lies in one of two places at random. Here it lies midway between them."]}, "structure": {"cell": {"a": 7.508, "c": 7.863}, "sites": [["N", "4a", 0, 0, 0], ["H", "8d", 0.3428, 0.25, 0.125], ["H", "16e", 0.0199, 0.6116, 0.3236], ["As", "4b", 0, 0, 0.5], ["O", "16e", 0.0908, 0.6622, 0.8699]], "relaxed_in": "HSE06+D3", "starting_structure": "a calculated one from the Materials Project"}, "values": {"bulk_modulus_in_HSE06+D3_in_GPa": null, "shear_modulus_in_HSE06+D3_in_GPa": null, "Young's_modulus_in_HSE06+D3_in_GPa": null}, "notes_on_the_results": {"notes": ["There are no elastic constants in HSE06+D3. The strained cells are first relaxed in r²SCAN+rVV10, from the hybrid's structure. There a strain of about 1% moves atoms by up to 0.25 Å, too far for the stresses to be taken as linear in it, and one cell gains 3 meV per atom by that. So in that functional, and at that lattice, the crystal is very soft along that motion, or unstable."]}, "run_times": {"this_calculation": ["r²SCAN+rVV10 relaxation in a fixed cell for the elastic constants, 5 runs (24 atoms, 5×5×5 k-mesh): from 18 s (5 steps) to 3.5 min (23 steps) on 16 vCPUs (AMD EPYC), summing to 8.1 min."]}}